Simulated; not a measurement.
{"formula": "Sc6AgAl5", "space_group": "Cmmm", "property": "plasma frequency and Fermi velocity", "method": {"name": "r²SCAN", "program": "The DFT code and BoltzTraP2 26.3.1", "known_error": "In our tests on 28 metals, its plasma frequencies missed the measured ones by 13% in the median and were mostly too high, most of all in the magnets Fe and FeSn, at 1.7 and 2.6 times the measured."}, "notes": ["BoltzTraP2 interpolated the bands from 1050 irreducible k-points. The sums over the Fermi surface are at 300 K, without spin–orbit coupling. The plasma frequency is Drude's, unscreened. All electrons are taken to have one mean free path λ, which isn't calculated. Correlations that make electrons heavier are left out."], "values": {"plasma_frequency_eV": 2.96, "rms_fermi_velocity_1e5_m_per_s": 3.51, "resistivity_times_mean_free_path_1e-16_ohm_m2": 21.0, "lowest_plasma_frequency_eV": 2.8, "highest_plasma_frequency_eV": 3.13, "resistivity_times_mean_free_path_along_best_axis_1e-16_ohm_m2": 18.7, "resistivity_times_mean_free_path_along_worst_axis_1e-16_ohm_m2": 23.2}, "structure": {"cell": {"a": 4.779, "b": 14.352, "c": 6.816}, "sites": [["Sc", "4k", 0, 0, 0.2506], ["Sc", "8n", 0, 0.3338, 0.25], ["Ag", "2b", 0.5, 0, 0], ["Al", "2c", 0.5, 0, 0.5], ["Al", "4i", 0, 0.1658, 0], ["Al", "4j", 0, 0.1674, 0.5]], "relaxed_in": "r²SCAN", "starting_structure": "a calculated one from the Alexandria database"}, "ground_state": {"method": "r²SCAN", "program": "dft", "energy_above_hull_meV_per_atom": 9, "magnetic_order": "none"}, "notes_on_the_results": {"notes": ["The plasma frequency is 3.13 eV along a, 2.93 along c and 2.80 along b, with a root mean square of 2.96. On their own k-mesh, these sums have 0.53 states per eV and atom at the Fermi level.", "The resistivity times λ is 18.7 × 10⁻¹⁶ Ω m² along a, 21.6 along c and 23.2 along b, with a harmonic mean of 21.0."]}, "run_times": {"this_property": ["r²SCAN single point with band energies, 7 runs (12 atoms, 192 k-points): from 8 s (bands at 168 k-points) to 27 s (bands at 1,050 k-points) on 16 vCPUs (AMD EPYC), summing to 1.8 min.", "BoltzTraP2, band interpolation and Boltzmann transport, 4 runs (12 atoms, 6 bands): from 3 s (70 irreducible k-points) to 8 s (1,050 irreducible k-points) on 4 vCPUs (AMD EPYC), summing to 19 s.", "Together these used 30 vCPU-minutes."]}}